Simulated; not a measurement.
{"formula": "TiInBi", "space_group": "Ima2", "property": "magnetic ground state among collinear orders", "method": {"name": "r²SCAN", "program": "dft", "known_error": "On metals with no moment on V to Ni or in an f shell in our tests, it told rightly whether a magnet has a net moment or is an antiferromagnet in 4 of 7, gave moments to 7 of 18 that have no magnetic order, and made weak magnets' moments several times too large. Its competing phases and elements may have used any of our builds. Put on one zero, their energies agreed within 0.13 meV per atom in nine of ten, but about one magnetic run in fifty ended in another state."}, "notes": ["The moments are spins alone, and a site's is that within a sphere whose radius is about 0.4 of its atom's shortest bond.", "The values with spin–orbit coupling rest on a further run, with no atom moved and the spins started along c. All the others leave it out.", "r²SCAN can give a metal moments that are too large, or that the real one lacks, and can choose the wrong order."], "caution": "Some of these results are doubtful; see the notes after them.", "values": {"magnetic_order": "antiferromagnetic", "kind_of_order_is_decided_in_this_method": true, "net_moment_μB_per_formula_unit": 0.0, "site_moments_μB": {"Ti": [0.79, -0.79]}, "with_spin_orbit": {"sizes_of_spin_moments_μB": {"Ti": 0.8}}, "without_it_on_the_same_k_points": {"sizes_of_spin_moments_μB": {"Ti": 0.77}}, "list_of_orders": [{"order": "the ground state's order (spins opposed in none of the Ti–Ti pairs at 2.84 Å, all at 5.01 Å and none at 7.07 Å)", "energy_meV_per_magnetic_atom": -19.0}, {"order": "spins opposed in none of the Ti–Ti pairs at 2.84 Å, half at 5.01 Å and all at 7.07 Å", "energy_meV_per_magnetic_atom": -10.6}, {"order": "parallel spins (0.6 μB on Ti)", "energy_meV_per_magnetic_atom": 0}, {"order": "spins opposed in half of the Ti–Ti pairs at 2.84 Å, half at 5.01 Å and all at 7.07 Å (0.6 μB on Ti)", "energy_meV_per_magnetic_atom": 4.2}, {"order": "spins opposed in all of the Ti–Ti pairs at 2.84 Å, none at 5.01 Å and none at 7.07 Å (0.5 μB on Ti)", "energy_meV_per_magnetic_atom": 23}]}, "structure": {"cell": {"a": 5.662, "b": 7.12, "c": 7.088}, "sites": [["Ti", "4a", 0, 0, 0], ["In", "4b", 0.25, 0.1748, 0.3241], ["Bi", "4b", 0.25, 0.6644, 0.1619]], "relaxed_in": "r²SCAN", "starting_structure": "a calculated one from the Alexandria database"}, "ground_state": {"method": "r²SCAN", "program": "dft", "energy_above_hull_meV_per_atom": 107}, "notes_on_the_results": {"notes": ["By their coarse meshes of k-points, the list's energies can be several meV off.", "Spins are parallel out to 2.83 Å, and opposed in all of the Ti–Ti pairs at 5.02 Å and in none at 5.66 Å. The spins form alternating (010) layers, 3.6 Å apart.", "This is the lowest state found from ten collinear starts. The list's distances and energies, per Ti, are from rougher runs with fewer k-points, on the structure relaxed from parallel spins. With the two compared states relaxed and with the full k-points, this state lies 14.9 meV per Ti below parallel spins. The list leaves out further states, from +4.3 up."]}}